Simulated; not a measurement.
{"formula": "BeBrCl", "space_group": "Ima2", "property": "orbital make-up of the electronic states", "method": {"name": "r²SCAN+rVV10, with Löwdin's projections of the states", "program": "our DFT code", "known_error": "In our tests on 61 crystals, our DFT code and VASP agreed within 0.05 eV on a centre and 1 point on a share nine times in ten, but another choice of orbitals often changes a share by 10 to 60% of itself, and typically moves a centre by 0.1 eV, or by 0.3 for an early metal's d and 0.7 for a metal's p."}, "notes": ["Our DFT code projects the states on free atoms' orbitals, made orthogonal by Löwdin's method, and our own script averages over energy, so counts and shares are approximate.", "A shell's centre is the mean energy of the middle 80% of its filled states, over all its element's atoms, and its marks are the means around their 10% and 90% points. Its count includes its share of the bonds, so a formally empty shell has one too.", "Energies are from the valence-band top, and states are counted down to −17 eV. A shell may have gaps between its marks, so its centre is a mean and needn't be a level. Weight in a distant band can pull a mark far out, and the centre too.", "The shares of the highest filled and the lowest empty state are means over any states that are degenerate with them. Those within 0.3 eV can differ, since a flatter band nearby can outweigh that state.", "These states are calculated without spin–orbit coupling, which would split Br 4p.", "The remaining notes are on the crystal's structure and ground state.", "The gap of a halide in r²SCAN+rVV10 is typically 25 to 35% too narrow, by our tests."], "caution": "Some of these results are doubtful; see the notes after them.", "structure": {"cell": {"a": 5.357, "b": 5.405, "c": 10.016}, "sites": [["Be", "4a", 0, 0, 0], ["Br", "4b", 0.25, 0.2305, 0.1202], ["Cl", "4b", 0.25, 0.6956, 0.3909]], "relaxed_in": "r²SCAN+rVV10", "starting_structure": "a calculated one from the Open Quantum Materials Database"}, "values": {"filled_shells": {"Br 4p": {"electrons_per_atom": 5.2, "centre_eV": -1.31, "lower_mark_eV": -3.6, "upper_mark_eV": -0.2}, "Cl 3p": {"electrons_per_atom": 5.3, "centre_eV": -2.35, "lower_mark_eV": -4.1, "upper_mark_eV": -0.7}}, "shares_within_0.3_eV_of_the_valence_band_top_percent": {"Br 4p": 86, "Cl 3p": 13, "the rest": 1}, "shares_within_0.3_eV_of_the_conduction_band_bottom_percent": {"Br 4p": 7, "Cl 3p": 5, "the rest": 89}, "shares_of_the_highest_filled_state_percent": {"Br 4p": 92, "Cl 3p": 7, "the rest": 1}, "shares_of_the_lowest_empty_state_percent": {"Br 4p": 8, "Cl 3p": 4, "the rest": 88}}, "ground_state": {"method": "r²SCAN+rVV10", "program": "our DFT code", "energy_above_hull_meV_per_atom": 10, "magnetic_order": "none"}, "notes_on_the_results": {"notes": ["The rest of the states lies in shells that aren't named, such as most elements' outer s, or in no orbital, as between the atoms. At the conduction-band bottom it is so large that the named shells are a poor description."]}, "run_times": {"this_property": ["Our DFT code, r²SCAN+rVV10 single point with density of states (6 atoms, 6×6×6 k-mesh, 12×12×12 k-mesh for the density of states): 22 s on 16 vCPUs (Intel Xeon)."]}}